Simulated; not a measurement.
{"film": "amorphous Sc₂O₃", "guest": "Fe", "method": "Plane-wave PAW DFT in our DFT code, at Γ, in fixed periodic cells with one added atom of the guest. Many starts were proposed by a learned potential, and r²SCAN found every structure here, with a cutoff of 330 eV, coarse grids and a held total spin. Energies are single points at those structures, with a free spin and the program's search for lower electronic states, in r²SCAN, r²SCAN+rVV10 and PBEsol at 570 eV, and in HSE06 and DD-PBE0 at 510 eV. (The cutoffs are smooth, and the program's warnings quote their upper ends, 10% higher.) Another method may prefer another site, spin or path than r²SCAN's. DD-PBE0 is PBE0 with 1/ε∞ of exact exchange, here 0.23. A full shell with a wide gap was tested for a magnetic state only in r²SCAN. There is no spin–orbit coupling, and no thermal or zero-point term. A cell's highest filled and lowest empty Kohn–Sham levels are given where they lie at the guest, shifted for its images, which can put them outside the gap.", "cells": "The film is modelled by 6 periodic cells, with no surface, which were chosen from 11 for a low energy and a wide gap. First the learned potential PET-MAD-S 1.6 quenched them from the melt at a median rate of about 300 K/ps, with springs to keep hot anions from pairing. r²SCAN, in an earlier build of our DFT code, then aged each by keeping whichever of over 100 local disturbances lowered it, and r²SCAN+rVV10 relaxed it to zero stress. This record uses 2 of them.", "check_against_measurements": "We found no measured energy of solution or charge level to check these against. Ten ions' bonds in silica, two silicate glasses and As₂Se₃ were a mean of 3.7% from those in X-ray absorption, and mostly too long, which missed our mark of 3%. The measured ions have compensating charges nearby, which these lack, and six are in a glass of another composition.", "known_errors": "Cells scatter by a median 0.14 eV, and in 10 trials another seed's first search moved the stablest energy by a mean of 0.15 eV (each about 6% of a typical one), and at worst by 0.65 eV. In cells four times as large, 9 energies at charge +1 moved by a mean of 0.02 eV (about 1%), 16 at +2 by 0.10 eV (2%), and 10 at higher charges by 0.25 eV (5%), and at worst by 0.53 eV. About a tenth of charged sites have a potential that is centred away from the guest, and can be further off. VASP's r²SCAN, at the same structures, differed from 21 energies of solution by a mean of 0.04 eV (1.5%). A search twice as hard found a site over 0.1 eV lower for 16 of 81 charges, and ended that much higher for 3. Real films have rarer and deeper sites, and other defects, than a few small cells do, and their density may differ.", "film_alone": {"atoms_in_a_cell": {"O": 63, "Sc": 42}, "density_g_per_cm3": 3.88, "r²SCAN_permittivity_at_Γ_as_a_median_of_three_cells": {"static": 20.17, "optical": 4.29}, "gap_at_Γ_eV": {"r²SCAN": 4.35, "r²SCAN+rVV10": 4.34, "PBEsol": 3.83, "HSE06": 5.58, "DD-PBE0": 6.14}}, "definitions": "An energy of solution is that of moving one atom from its own crystal (ferromagnetic bcc Fe, relaxed in each semilocal method on a dense mesh), or from the vacuum, to the lowest site found in a cell. Any electrons go to or from the middle of that method's gap. A real contact sets another Fermi level, and each eV higher adds the charge × 1 eV, so a negative energy needn't mean that the metal dissolves. A charge is the whole cell's, and needn't be the guest's oxidation state. Its images are corrected by Kumagai and Oba's scheme. Charges from −1 to +3 were tried. A learned potential relaxed over 100 starts in a cell, in its voids and its bonds, and at each charge r²SCAN relaxed the lowest few and some others. In cell 2 r²SCAN also started from low sites found there for Ir, Au and Rh. The guest replaces no atom, so a slow reaction with the film could end lower. A charge has values only if r²SCAN leaves no loose electron, hole or spin in the film in at least half of the cells, though the film's own bonds may take up or give a pair of electrons. A level under 0 or over the gap lies in a band. Two of the film's atoms count as bonded up to 0.33 Å over their covalent radii's sum, unless both are Si, Ge, B or P and they share two or more N, O or C neighbours. A bond is listed as broken or made only if their distance also changes by over 0.5 Å, and a metal's contacts with metals, Si or Ge aren't listed.", "stablest_charge_at_mid-gap": {"r²SCAN": "+2", "r²SCAN+rVV10": "+2", "PBEsol": "+2", "HSE06": "+2", "DD-PBE0": "+2"}, "references'_moments_μB": {"the_free_atom": 4.0, "an_atom_of_its_crystal": {"r²SCAN": 2.6, "r²SCAN+rVV10": 2.6, "PBEsol": 2.1}}, "mean_charge_levels_over_the_valence_edge_eV": {"r²SCAN": {"+3/+2": 1.89, "+2/+1": 2.76, "+1/0": 3.55, "0/−1": 3.97}, "r²SCAN+rVV10": {"+3/+2": 1.89, "+2/+1": 2.75, "+1/0": 3.54, "0/−1": 3.95}, "PBEsol": {"+3/+2": 1.6, "+2/+1": 2.2, "+1/0": 2.94, "0/−1": 3.32}, "HSE06": {"+3/+2": 2.38, "+2/+1": 3.71, "+1/0": 4.62, "0/−1": 5.03}, "DD-PBE0": {"+3/+2": 2.65, "+2/+1": 3.95, "+1/0": 4.85, "0/−1": 5.27}}, "methods_agree_on": {"the_stablest_charge": true, "the_sign_from_its_crystal": true, "the_sign_from_the_free_atom": true}, "by_charge": {"−1": {"mean_from_its_crystal_eV": {"r²SCAN": 4.29, "r²SCAN+rVV10": 4.17, "PBEsol": 3.88}, "mean_from_the_free_atom_eV": {"r²SCAN": -0.34, "r²SCAN+rVV10": -0.71, "PBEsol": -1.77, "HSE06": 1.34, "DD-PBE0": 1.19}, "r²SCAN_lowest_sites": {"cell 1": {"from_its_crystal_eV": 4.48, "charge_correction_in_that_eV": 0.06, "film's_bonds_changed": {"broken": {"Sc–O": 1}, "made": {"Sc–O": 2}}, "guest's_Bader_charge_e": 0.18, "cell's_moment_μB": 1.0, "guest's_Hirshfeld_moment_μB": 2.05, "highest_filled_level": {"over_the_film's_valence_edge_eV": 3.61, "share_on_the_guest": 0.31}}, "cell 2": {"charge_correction_in_that_eV": 0.05, "film's_bonds_changed": "none", "neighbours_Å": "O 1.85, O 1.90, O 2.30, Sc 2.46", "guest's_Bader_charge_e": 0.08, "cell's_moment_μB": 1.0, "guest's_Hirshfeld_moment_μB": 1.77, "highest_filled_level": {"over_the_film's_valence_edge_eV": 3.59, "share_on_the_guest": 0.47}}}}, "0": {"mean_from_its_crystal_eV": {"r²SCAN+rVV10": 2.38, "PBEsol": 2.48}, "mean_from_the_free_atom_eV": {"PBEsol": -3.18, "HSE06": -0.9}, "r²SCAN_lowest_sites": {"cell 1": {"film's_bonds_changed": {"broken": {"Sc–O": 1}, "made": {"Sc–O": 2}}, "neighbours_Å": "O 1.93, O 1.96, O 2.18, O 2.37", "guest's_Bader_charge_e": 0.49, "cell's_moment_μB": 2.0, "guest's_Hirshfeld_moment_μB": 2.5, "highest_filled_level": {"over_the_film's_valence_edge_eV": 3.19, "share_on_the_guest": 0.59}, "atoms_within_3.6_Å_of_the_guest_xyz": "O 1.61 0.99 -0.42; O -1.64 0.11 1.07; O 0.83 -1.24 -1.59; O 0.70 -1.69 1.50; Sc -0.22 0.30 2.66; Sc -0.72 -0.36 -2.66; Sc -2.18 1.69 -0.48; Sc 0.60 2.74 -0.81; Sc 1.22 -2.75 -0.27; O -0.50 1.81 -2.46; O -2.07 -1.70 -1.59; Sc 2.69 -0.30 -1.69; Sc -2.98 -1.30 0.29; O 1.27 1.61 2.55; O -1.05 3.08 0.43; Sc 2.87 1.61 1.11"}, "cell 2": {"film's_bonds_changed": "none", "neighbours_Å": "O 1.82, O 1.90, O 2.19", "guest's_Bader_charge_e": 0.39, "cell's_moment_μB": 2.0, "guest's_Hirshfeld_moment_μB": 2.2, "highest_filled_level": {"over_the_film's_valence_edge_eV": 3.04, "share_on_the_guest": 0.7}}}}, "+1": {"mean_from_the_free_atom_eV": {"r²SCAN": -3.5, "r²SCAN+rVV10": -3.87, "PBEsol": -4.2, "HSE06": -2.73, "DD-PBE0": -2.79}, "r²SCAN_lowest_sites": {"cell 1": {"charge_correction_in_that_eV": 0.09, "film's_bonds_changed": "none", "neighbours_Å": "O 2.02, O 2.02, O 2.15, O 2.18, O 2.24", "guest's_Bader_charge_e": 0.93, "cell's_moment_μB": 3.0, "guest's_Hirshfeld_moment_μB": 2.91, "highest_filled_level": {"over_the_film's_valence_edge_eV": 2.64, "share_on_the_guest": 0.67}}, "cell 2": {"charge_correction_in_that_eV": 0.13, "film's_bonds_changed": {"broken": {"Sc–O": 12}, "made": {"Sc–O": 9}}, "neighbours_Å": "O 1.82, O 1.84, O 2.45, Sc 3.19", "guest's_Bader_charge_e": 0.74, "cell's_moment_μB": 3.0, "guest's_Hirshfeld_moment_μB": 2.9, "highest_filled_level": {"over_the_film's_valence_edge_eV": 2.08, "share_on_the_guest": 0.59}, "lowest_empty_level": {"over_the_film's_valence_edge_eV": 3.84, "share_on_the_guest": 0.63}}}}, "+2": {"r²SCAN_lowest_sites": {"cell 1": {"charge_correction_in_that_eV": 0.37, "film's_bonds_changed": {"made": {"Sc–O": 1}}, "neighbours_Å": "O 1.91, O 1.94, O 1.98, O 2.08, Sc 2.73", "guest's_Bader_charge_e": 1.33, "cell's_moment_μB": 4.0, "guest's_Hirshfeld_moment_μB": 3.48, "highest_filled_level": {"over_the_film's_valence_edge_eV": 1.79, "share_on_the_guest": 0.76}, "lowest_empty_level": {"over_the_film's_valence_edge_eV": 3.19, "share_on_the_guest": 0.72}, "atoms_within_3.6_Å_of_the_guest_xyz": "O -0.42 -1.81 -0.46; O -0.14 1.43 1.30; O -0.29 0.58 -1.88; O 2.07 -0.23 0.05; Sc 1.33 -1.21 -2.05; Sc 2.01 0.65 1.96; Sc -1.37 0.44 2.63; O 0.62 -0.55 2.91; O -2.97 -0.03 0.81; Sc -2.16 -2.07 0.99; Sc -1.24 2.46 -1.88; O 2.21 -2.58 -0.90; O 2.62 2.28 0.74"}, "cell 2": {"charge_correction_in_that_eV": 0.44, "film's_bonds_changed": {"broken": {"Sc–O": 3}, "made": {"Sc–O": 3}}, "guest's_Bader_charge_e": 1.32, "cell's_moment_μB": 4.0, "guest's_Hirshfeld_moment_μB": 3.45, "highest_filled_level": {"over_the_film's_valence_edge_eV": 1.96, "share_on_the_guest": 0.82}, "lowest_empty_level": {"over_the_film's_valence_edge_eV": 3.5, "share_on_the_guest": 0.57}}}}}, "doubts": ["Some of these results are doubtful; see the notes after them."], "notes_on_the_results": {"doubts": ["At charge −1 in cell 1, in HSE06, much of the spin lies in the film, away from the guest.", "At charge −1 in cell 1, the program questions the state or energy in PBEsol (changed_orbitals).", "At charge −1 in cell 2, in HSE06 and DD-PBE0, much of the spin lies in the film, away from the guest."]}, "run_times": ["the guest's starting places, by geometry alone, 2 runs: 6 to 7 s each on 4 vCPUs (AMD EPYC 9755).", "relaxations with a learned potential, and not DFT, 20 runs (106 atoms): 6 to 16 s each on one shared H100.", "relaxations at each charge, in r²SCAN at the searches' cutoff, in our DFT code, 2 runs (106 atoms): 266 to 310 s each on one H100.", "single points in r²SCAN, then r²SCAN+rVV10, then PBEsol, with the search for lower states, in our DFT code, 12 runs (105 to 106 atoms): 90 to 1,007 s each on 8 vCPUs (AMD EPYC, AMD EPYC 9755).", "single points in HSE06, then DD-PBE0, with the search for lower states, in our DFT code, 2 runs (105 atoms): 17 to 23 s each on one H200.", "relaxations of the film with the guest taken out, in r²SCAN at the searches' cutoff, in our DFT code, 3 runs (105 atoms): 101 to 447 s each on 4 vCPUs (AMD EPYC 9755).", "single points in r²SCAN, with the search for lower states, in our DFT code, 2 runs (105 atoms): 71 to 104 s each on 8 vCPUs (AMD EPYC 9755).", "single points in HSE06, then DD-PBE0, with the search for lower states, in our DFT code, 10 runs (106 atoms): 31 to 47 s each on one H100.", "relaxations at each charge, in r²SCAN at the searches' cutoff, in our DFT code, 5 runs (106 atoms): 1,049 to 1,774 s each on 4 vCPUs (AMD EPYC 9755).", "the free atom in r²SCAN, in our DFT code (1 atoms): 56 s on 8 vCPUs (AMD EPYC).", "the free atom in r²SCAN+rVV10, in our DFT code (1 atoms): 90 s on 8 vCPUs (AMD EPYC).", "the free atom in PBEsol, in our DFT code (1 atoms): 75 s on 8 vCPUs (AMD EPYC).", "the free atom in HSE06, in our DFT code (1 atoms): 60 s on 8 vCPUs (AMD EPYC).", "the free atom in DD-PBE0, in our DFT code (1 atoms): 337 s on 8 vCPUs (Intel Xeon).", "the guest's own crystal, relaxed in r²SCAN, in our DFT code (1 atoms): 8 s on 8 vCPUs (AMD EPYC).", "the guest's own crystal, relaxed in r²SCAN+rVV10, in our DFT code (1 atoms): 10 s on 8 vCPUs (AMD EPYC).", "the guest's own crystal, relaxed in PBEsol, in our DFT code (1 atoms): 7 s on 8 vCPUs (AMD EPYC)."]}